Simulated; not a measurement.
{"formula": "Sn3GeTe4", "space_group": "P4/mmm", "property": "orbital make-up of the electronic states", "method": {"name": "r²SCAN+rVV10, with Löwdin's projections of the states", "program": "our DFT code", "known_error": "In our tests on 61 crystals, our DFT code and VASP agreed within 0.05 eV on a centre and 1 point on a share nine times in ten, but another choice of orbitals often changes a share by 10 to 60% of itself, and typically moves a centre by 0.1 eV, or by 0.3 for an early metal's d and 0.7 for a metal's p."}, "notes": ["Our DFT code projects the states on free atoms' orbitals, made orthogonal by Löwdin's method, and our own script averages over energy, so counts and shares are approximate.", "A shell's centre is the mean energy of the middle 80% of its filled states, over all its element's atoms, and its marks are the means around their 10% and 90% points. Its count includes its share of the bonds, so a formally empty shell has one too.", "Energies are from the Fermi level, and states are counted down to −17 eV. A shell may have gaps between its marks, so its centre is a mean and needn't be a level. Weight in a distant band can pull a mark far out, and the centre too.", "Densities of states are of both spins, and are converged to about 5%, except beside narrow peaks and in dips. Those at the Fermi level are averaged over about 0.1 eV, so beside a steep edge they take in its tail.", "The rest of the states lies in shells that aren't named, such as most elements' outer s, or in no orbital, as between the atoms.", "These states are calculated without spin–orbit coupling, which would split Sn 5p and Te 5p."], "caution": "The crystal's structure or ground state is in some doubt; see the notes after the results.", "values": {"filled_shells": {"Sn 5s": {"electrons_per_atom": 1.9, "centre_eV": -6.7, "lower_mark_eV": -10.0, "upper_mark_eV": -1.4}, "Sn 5p": {"electrons_per_atom": 2.0, "centre_eV": null, "lower_mark_eV": null, "upper_mark_eV": -1.6}, "Ge 4s": {"electrons_per_atom": 1.9, "centre_eV": -8.01, "lower_mark_eV": -10.7, "upper_mark_eV": -2.3}, "Ge 4p": {"electrons_per_atom": 2.1, "centre_eV": -3.95, "lower_mark_eV": null, "upper_mark_eV": -1.7}, "Te 5s": {"electrons_per_atom": 1.8, "centre_eV": -11.86, "lower_mark_eV": -12.9, "upper_mark_eV": -7.7}, "Te 5p": {"electrons_per_atom": 4.3, "centre_eV": -3.4, "lower_mark_eV": -7.0, "upper_mark_eV": -1.3}}, "states_at_the_fermi_level_per_eV_per_atom": 0.008, "mean_states_per_eV_per_atom_in_ranges_from_the_fermi_level": {"−1.5 to 0 eV": 0.31, "−0.3 to 0 eV": 0.006, "0 to 0.3 eV": 0.095, "0 to 1.5 eV": 0.53}, "shares_at_the_fermi_level_percent": {"Ge 4p": 60, "Sn 5p": 27, "Te 5p": 5, "Te 5s": 3, "Sn 5s": 1, "the rest": 3}, "states_at_the_fermi_level_per_eV_per_atom_of_its_element": {"Sn 5s": 0.0, "Sn 5p": 0.005, "Ge 4s": 0.0, "Ge 4p": 0.037, "Te 5s": 0.0, "Te 5p": 0.001}}, "structure": {"cell": {"a": 4.416, "c": 12.463}, "sites": [["Sn", "1a", 0, 0, 0], ["Sn", "2h", 0.5, 0.5, 0.2531], ["Ge", "1b", 0, 0, 0.5], ["Te", "1c", 0.5, 0.5, 0], ["Te", "1d", 0.5, 0.5, 0.5], ["Te", "2g", 0, 0, 0.2581]], "relaxed_in": "r²SCAN+rVV10", "starting_structure": "a calculated one from the Alexandria database"}, "ground_state": {"method": "r²SCAN+rVV10", "program": "our DFT code", "energy_above_hull_meV_per_atom": 31, "magnetic_order": "none"}, "notes_on_the_results": {"notes": ["Part of Sn 5p lies far down, among the s bands, which pull its lower mark down to −11.5 eV, and can pull its centre too, which comes out at −4.39 eV, so neither is given as a value.", "Part of Ge 4p lies far down, among the s bands, which pull its lower mark down to −9.9 eV, so that isn't given as a value.", "Within 1.5 eV of the Fermi level the density of states, per eV and atom and averaged over about 0.1 eV, is highest (0.73) at +0.90 eV. Within 1.5 eV of the Fermi level it is lowest (0.003) at −0.10 eV.", "The remaining notes are on the crystal's structure and ground state.", "The ground state's bands, in r²SCAN+rVV10, touch or overlap only slightly, and that functional can close a real gap."]}, "run_times": {"this_property": ["Our DFT code, r²SCAN+rVV10 single point with density of states (8 atoms, 192 k-points, 1,350-point k-mesh for the density of states): 13 s on 16 vCPUs (AMD EPYC)."]}}